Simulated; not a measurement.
{"series": "The ions of SiH₄₋ₙ(NH2)ₙ, in the gas", "what_changes": "the number of H ligands that NH2 replaces, n", "about": "These values are gathered from the members' own records, and the series may have further members that aren't given here. A pair of members is compared in the methods that have both. The methods disagree on it if two put it in opposite orders, each by more than any stated margin, and it's otherwise too close to tell if one is within that margin. Signs are counted likewise. A percentage is null where the mean size is within the margin. Agreement between methods doesn't show that they're right.", "quantities": [{"quantity": "the vertical ionisation energy, in eV", "methods_and_checks": ["Single points in PySCF, in a triple-zeta basis with diffuse functions (quadruple zeta for CCSD(T)), on ωB97X-D3(BJ) structures, with a shared spin–orbit shift and, unless the value is vertical, zero-point energy. A member may never have been made. The check that follows covers only the members that are marked as within it. On 58 measured vertical ionisation energies of main-group molecules (all closed-shell, and mostly halides, hydrides and organics), ωB97M-V is off by a mean of 0.14 eV (1.3%), which passes the limit of 3% that was set beforehand, as do its trends."], "members": [{"member": "SiH4", "note": "It's within the check.", "ωB97M-V": 12.59, "PBE0-D3(BJ)": 12.42, "r²SCAN-D4": 12.29, "B2GP-PLYP-D3(BJ)": 12.68, "CCSD(T)": 12.81}, {"member": "SiH3(NH2)", "ωB97M-V": 9.99, "PBE0-D3(BJ)": 9.79, "r²SCAN-D4": 9.67, "B2GP-PLYP-D3(BJ)": 9.99, "CCSD(T)": 10.08}, {"member": "SiH2(NH2)2", "ωB97M-V": 9.65, "PBE0-D3(BJ)": 9.32, "r²SCAN-D4": 9.09, "B2GP-PLYP-D3(BJ)": 9.62, "CCSD(T)": 9.81}, {"member": "SiH(NH2)3", "ωB97M-V": 9.36, "PBE0-D3(BJ)": 8.99, "r²SCAN-D4": 8.73, "B2GP-PLYP-D3(BJ)": 9.26, "CCSD(T)": 9.41}, {"member": "Si(NH2)4", "ωB97M-V": 9.16, "PBE0-D3(BJ)": 8.71, "r²SCAN-D4": 8.37, "B2GP-PLYP-D3(BJ)": 9.03, "CCSD(T)": 9.32}], "agreement": {"margin": 0.05, "all methods": {"on_each_member's_sign": {"agree": 5, "disagree": 0}, "on_each_pair's_order": {"agree": 10, "disagree": 0}}, "PBE0-D3(BJ) against ωB97M-V": {"on_each_member's_sign": {"agree": 5, "disagree": 0}, "on_each_pair's_order": {"agree": 10, "disagree": 0}, "mean_difference": -0.304, "mean_absolute_difference_as_percent_of_the_mean_size": 3.0, "mean_absolute_difference_in_changes_between_members_as_percent_of_their_mean_size": 9.7}, "r²SCAN-D4 against ωB97M-V": {"on_each_member's_sign": {"agree": 5, "disagree": 0}, "on_each_pair's_order": {"agree": 10, "disagree": 0}, "mean_difference": -0.52, "mean_absolute_difference_as_percent_of_the_mean_size": 5.1, "mean_absolute_difference_in_changes_between_members_as_percent_of_their_mean_size": 17.2}, "B2GP-PLYP-D3(BJ) against ωB97M-V": {"on_each_member's_sign": {"agree": 5, "disagree": 0}, "on_each_pair's_order": {"agree": 10, "disagree": 0}, "mean_difference": -0.034, "mean_absolute_difference_as_percent_of_the_mean_size": 0.7, "mean_absolute_difference_in_changes_between_members_as_percent_of_their_mean_size": 7.2}, "CCSD(T) against ωB97M-V": {"on_each_member's_sign": {"agree": 5, "disagree": 0}, "on_each_pair's_order": {"agree": 10, "disagree": 0}, "mean_difference": 0.136, "mean_absolute_difference_as_percent_of_the_mean_size": 1.3, "mean_absolute_difference_in_changes_between_members_as_percent_of_their_mean_size": 5.5}}}, {"quantity": "the adiabatic ionisation energy, in eV", "methods_and_checks": ["Single points in PySCF, in a triple-zeta basis with diffuse functions (quadruple zeta for CCSD(T)), on ωB97X-D3(BJ) structures, with a shared spin–orbit shift and, unless the value is vertical, zero-point energy. A member may never have been made. Each ion has the lowest form that any start reached. Other isomers weren't searched for, and may lie lower. The check that follows covers only the members that are marked as within it. On 34 measured adiabatic ionisation energies of main-group molecules (mostly small hydrides, halides and alkyls, and none of Ga, In, Sn or Zn), ωB97M-V is off by a mean of 0.16 eV (1.6%), which passes the limit of 3% that was set beforehand, as do its trends."], "members": [{"member": "SiH4", "note": "SiH4⁺ has 1 new H–H contact at a bonding distance (0.79 Å). So this value isn't comparable with an intact ion's.", "ωB97M-V": 10.89, "PBE0-D3(BJ)": 10.78, "r²SCAN-D4": 10.77, "B2GP-PLYP-D3(BJ)": 10.85, "CCSD(T)": 10.97}, {"member": "SiH3(NH2)", "ωB97M-V": 9.48, "PBE0-D3(BJ)": 9.34, "r²SCAN-D4": 9.26, "B2GP-PLYP-D3(BJ)": 9.44, "CCSD(T)": 9.53}, {"member": "SiH2(NH2)2", "ωB97M-V": 9.04, "PBE0-D3(BJ)": 8.78, "r²SCAN-D4": 8.64, "B2GP-PLYP-D3(BJ)": 8.97, "CCSD(T)": 9.12}, {"member": "SiH(NH2)3", "ωB97M-V": 8.75, "PBE0-D3(BJ)": 8.49, "r²SCAN-D4": 8.33, "B2GP-PLYP-D3(BJ)": 8.7, "CCSD(T)": 8.86}, {"member": "Si(NH2)4", "ωB97M-V": 8.48, "PBE0-D3(BJ)": 8.21, "r²SCAN-D4": 8.04, "B2GP-PLYP-D3(BJ)": 8.43, "CCSD(T)": 8.61}], "agreement": {"margin": 0.05, "all methods": {"on_each_member's_sign": {"agree": 5, "disagree": 0}, "on_each_pair's_order": {"agree": 10, "disagree": 0}}, "PBE0-D3(BJ) against ωB97M-V": {"on_each_member's_sign": {"agree": 5, "disagree": 0}, "on_each_pair's_order": {"agree": 10, "disagree": 0}, "mean_difference": -0.208, "mean_absolute_difference_as_percent_of_the_mean_size": 2.2, "mean_absolute_difference_in_changes_between_members_as_percent_of_their_mean_size": 7.9}, "r²SCAN-D4 against ωB97M-V": {"on_each_member's_sign": {"agree": 5, "disagree": 0}, "on_each_pair's_order": {"agree": 10, "disagree": 0}, "mean_difference": -0.32, "mean_absolute_difference_as_percent_of_the_mean_size": 3.4, "mean_absolute_difference_in_changes_between_members_as_percent_of_their_mean_size": 15.1}, "B2GP-PLYP-D3(BJ) against ωB97M-V": {"on_each_member's_sign": {"agree": 5, "disagree": 0}, "on_each_pair's_order": {"agree": 10, "disagree": 0}, "mean_difference": -0.05, "mean_absolute_difference_as_percent_of_the_mean_size": 0.5, "mean_absolute_difference_in_changes_between_members_as_percent_of_their_mean_size": 1.3}, "CCSD(T) against ωB97M-V": {"on_each_member's_sign": {"agree": 5, "disagree": 0}, "on_each_pair's_order": {"agree": 10, "disagree": 0}, "mean_difference": 0.09, "mean_absolute_difference_as_percent_of_the_mean_size": 1.0, "mean_absolute_difference_in_changes_between_members_as_percent_of_their_mean_size": 3.4}}}, {"quantity": "the peak of the total cross section for ionisation by electrons, in Å²", "methods_and_checks": ["The binary-encounter-Bethe (BEB) model, on PySCF's Hartree–Fock orbitals with its threshold moved to DFT's ionisation energy, or on G₀W₀'s levels from ωB97X-D3(BJ). Both have core potentials beyond Ne. On 13 measured peak cross sections of main-group molecules (etchants, CO2 and halides of Si, Ga, Ge and Sn), BEB on Hartree–Fock's levels is off by a mean of 1.54 Å² (20.6%), and it misses the limits that were set beforehand (20% in values, 50% in their differences, and 85% of those with the right sign). On those 13, BEB on G₀W₀'s levels is off by 22.7%, and misses the limits too. On 7 more (alcohols, oxides of nitrogen and C2H2), which are too few to judge, the two are off by 12.5% and 20.6%, or 16.1% and 19.5% with a rough value for SiMe4."], "members": [{"member": "SiH4", "BEB on Hartree–Fock's levels": 5.17, "BEB on G₀W₀'s levels": 5.05}, {"member": "SiH3(NH2)", "BEB on Hartree–Fock's levels": 6.85, "BEB on G₀W₀'s levels": 7.24}, {"member": "SiH2(NH2)2", "BEB on Hartree–Fock's levels": 8.87, "BEB on G₀W₀'s levels": 9.62}, {"member": "SiH(NH2)3", "BEB on Hartree–Fock's levels": 10.9, "BEB on G₀W₀'s levels": 12.1}, {"member": "Si(NH2)4", "BEB on Hartree–Fock's levels": 13.3, "BEB on G₀W₀'s levels": 14.5}], "agreement": {"BEB on G₀W₀'s levels against BEB on Hartree–Fock's levels": {"on_each_member's_sign": {"agree": 5, "disagree": 0}, "on_each_pair's_order": {"agree": 10, "disagree": 0}, "mean_difference": 0.684, "mean_absolute_difference_as_percent_of_the_mean_size": 8.1, "mean_absolute_difference_in_changes_between_members_as_percent_of_their_mean_size": 17.0}}}, {"quantity": "the mean static electronic polarisability, in Å³", "methods_and_checks": ["ωB97M-V without its VV10 term, in PySCF, with all electrons in x2c-TZVPPall and diffuse functions. The polarisability is the electronic part alone, from the dipole in small static fields. The check that follows covers only the members that are marked as within it. On 16 measured polarisabilities (of hydrides, halides, three metallocenes and OsO4), ωB97M-V is off by a mean of 0.31 Å³ (3.6%), which passes the limit of 6% that was set beforehand, as do its trends."], "members": [{"member": "SiH4", "note": "It's within the check.", "ωB97M-V": 4.61}, {"member": "SiH3(NH2)", "ωB97M-V": 5.69}, {"member": "SiH2(NH2)2", "ωB97M-V": 6.88}, {"member": "SiH(NH2)3", "ωB97M-V": 8.01}, {"member": "Si(NH2)4", "ωB97M-V": 9.05}]}]}